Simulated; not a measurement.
{"formula": "Rb5H4At", "space_group": "C2/m", "property": "spin–orbit splittings at the band edges", "method": {"name": "r²SCAN with spin–orbit coupling", "program": "dft", "known_error": "In our tests on 11 semiconductors with no atom heavier than tellurium, r²SCAN's split-off energies were typically 5% under the measured ones (in Carrier and Wei, arXiv:cond-mat/0403409), while its gaps are usually too narrow, and its spin splittings have had only one test against measurement (Sakano et al., arXiv:1205.3005)."}, "notes": ["The bands, and so the gap, were made self-consistent with spin–orbit coupling, with no atom moved.", "The crystal has an inversion, which with time reversal keeps every level twofold, so no band's spins are split.", "Coordinates of k are in the reciprocal axes of the conventional cell.", "The remaining notes are on the crystal's structure and ground state.", "Nearly all the compounds of At from which the hull is built are copies of like elements' compounds, so a missing competing phase is likelier than usual.", "Spin–orbit coupling, left out unless a result names it, is strong in At. In our r²SCAN tests it raised four astatides' formation energies by 0.2 eV per At atom, lowered KAtF₄'s by as much, and narrowed the astatides' gaps by up to 0.9 eV.", "The gap in r²SCAN+rVV10 is typically 20 to 30% too narrow, by our tests.", "With spin–orbit coupling a gap in r²SCAN+rVV10 is usually too narrow, so it needn't be nearer the real one than the gap without."], "values": {"r²SCAN_gap_without_the_coupling_eV": 3.4, "r²SCAN_gap_with_the_coupling_eV": 3.23, "valence_top_at": "zone-boundary point k = (1, 0, 0)", "conduction_bottom_at": "Γ", "valence_spin_splitting_meV": 0, "valence_spin_splitting_coefficient_α_eV_Å": 0, "conduction_spin_splitting_meV": 0, "conduction_spin_splitting_coefficient_α_eV_Å": 0}, "structure": {"cell": {"a": 13.941, "b": 4.402, "c": 11.823, "beta": 116.61}, "sites": [["Rb", "2a", 0, 0, 0], ["Rb", "4i", 0.2088, 0, 0.8322], ["Rb", "4i", 0.3922, 0, 0.664], ["H", "4i", 0.1828, 0, 0.2431], ["H", "4i", 0.4014, 0, 0.0917], ["At", "2c", 0, 0, 0.5]], "relaxed_in": "r²SCAN+rVV10", "starting_structure": "a guess, made by putting other elements into another crystal's structure, with its cell estimated from like compounds, by learned potentials and a fit to DFT's volumes"}, "ground_state": {"method": "r²SCAN+rVV10", "program": "dft", "energy_above_hull_meV_per_atom": 47, "magnetic_order": "none"}, "notes_on_the_results": {"notes": ["Without the coupling, neither edge is a threefold level that lies clear of the other bands, so no split-off energy is given."]}, "run_times": {"this_property": ["r²SCAN single point, 2 runs (10 atoms): 12 s (30 k-points) and 33 s (135 k-points) on 4 vCPUs (Intel Xeon).", "r²SCAN single point with band energies (10 atoms, 30 k-points, bands at 73 k-points): 7 s on 16 vCPUs (Intel Xeon).", "r²SCAN single point with band energies (10 atoms, 30 k-points, bands at 5 k-points): 13 s on 4 vCPUs (Intel Xeon).", "r²SCAN+SOC single point with band energies (10 atoms, 30 k-points, with a search for the band edges over many further k-points): 2.6 min on 16 vCPUs (Intel Xeon).", "Together these used 48 vCPU-minutes."]}}